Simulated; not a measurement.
{"formula": "HgSb2F12", "space_group": "P-1", "property": "one free layer's structure and bands, and the energy to peel it off the crystal", "method": {"name": "r²SCAN+rVV10, with HSE06 for the gap that is marked so", "program": "dft", "known_error": "In our tests its exfoliation energies lay within the wide scatter of measurements for three crystals and 35% under the one measurement for a fourth, the gaps of 11 monolayers were on average a fifth narrower than tunnelling spectra give on a substrate (which itself narrows them), and the ionisation energies of three dichalcogenides were within 0.15 eV of the usual values on a substrate, so that with the narrow gaps their affinities came out 0.4 to 0.6 eV too large, while wide-gap BN's ionisation energy was 1.5 eV too small. Those tests were all without HSE06."}, "notes": ["Here k is in the reciprocal vectors of the layer's cell.", "The layer's other figures leave out spin–orbit coupling.", "The shortest contact between the crystal's layers is F–F.", "The layer was relaxed with about 14 Å of vacuum between its images, keeping its symmetry, and wasn't tested for distortions or unstable vibrations. Its cell is converged to about 0.3% by its stress, with any steps made between relaxations in fixed cells.", "The space group and the ground state are the bulk crystal's, as are the sizes of the errors in the later notes, though their warnings about the method hold for the layer too.", "The remaining notes are on the crystal's structure and ground state.", "The gap of a halide in r²SCAN+rVV10 is typically 25 to 35% too narrow, by our tests."], "caution": "Some of these results are doubtful; see the notes after them.", "values": {"exfoliation_energy_meV_per_Å2": 17.0, "exfoliation_energy_meV_per_atom": 29, "layer_band_gap_eV": 3.93, "layer_gap_is_direct": null, "layer_least_direct_gap_eV": 3.94, "layer_least_direct_gap_at": "Γ", "layer_band_gap_hse06_eV": 5.38, "layer_band_gap_with_spin_orbit_eV": 3.81, "layer_ionisation_energy_eV": 11.05, "layer_electron_affinity_eV": 7.12, "layer_magnetic_order": "none", "layer_thickness_between_outermost_nuclei_Å": 7.58, "layer_strain_when_freed_percent": {"least": -0.3, "greatest": 0.7}, "layer_spacing_in_the_crystal_Å": 8.3, "shortest_contact_between_layers_Å": 2.81}, "structure": {"free_layer": {"layer_group_in_its_standard_setting": "p-1", "cell": {"a": 5.047, "b": 5.469, "gamma": 113.35}, "columns": ["element", "x", "y", "height_Å"], "atoms": [["Hg", 0.0, 0.0, 0.0], ["Sb", 0.3146, 0.5988, -2.268], ["Sb", 0.6854, 0.4012, 2.268], ["F", 0.4161, 0.4649, -3.79], ["F", 0.2726, 0.8858, -3.095], ["F", 0.922, 0.3739, -2.304], ["F", 0.7146, 0.8075, -1.861], ["F", 0.3619, 0.3283, -1.149], ["F", 0.2425, 0.7394, -0.569], ["F", 0.7575, 0.2606, 0.569], ["F", 0.6381, 0.6717, 1.149], ["F", 0.2854, 0.1925, 1.861], ["F", 0.078, 0.6261, 2.304], ["F", 0.7274, 0.1142, 3.095], ["F", 0.5839, 0.5351, 3.79]], "relaxed_in": "r²SCAN+rVV10"}, "bulk_crystal": {"cell": {"a": 5.044, "b": 5.473, "c": 8.618, "alpha": 103.39, "beta": 91.65, "gamma": 113.85}, "sites": [["Hg", "1a", 0, 0, 0], ["Sb", "2i", 0.2473, 0.4754, 0.726], ["F", "2i", 0.1491, 0.7485, 0.2774], ["F", "2i", 0.1897, 0.7218, 0.627], ["F", "2i", 0.23, 0.711, 0.9305], ["F", "2i", 0.3023, 0.2534, 0.5439], ["F", "2i", 0.3249, 0.2648, 0.8604], ["F", "2i", 0.3373, 0.2963, 0.224]], "relaxed_in": "r²SCAN+rVV10", "starting_structure": "a guess, made by putting other elements into another crystal's structure, and relaxing or resizing it with learned potentials"}}, "ground_state": {"method": "r²SCAN+rVV10", "program": "dft", "energy_above_hull_meV_per_atom": 0, "magnetic_order": "none"}, "notes_on_the_results": {"notes": ["The layer's gap comes out indirect, with its valence top at k = (0.5, −0.5) and its conduction bottom at Γ, but by under 0.1 eV, too little for the method to settle.", "In HSE06, by the DFT code, at the same positions and without spin–orbit coupling, the layer's gap is 5.38 eV, direct or nearly so. The crystal's gap in HSE06 is 5.25 eV.", "In the DFT code's r²SCAN+rVV10, the layer's gap is 3.81 eV with spin–orbit coupling and 3.93 eV without."]}, "run_times": {"this_property": ["r²SCAN+rVV10 single point, 8 runs (15 atoms): from 4 s to 8 s (both of those: 100 k-points) on 16 vCPUs, summing to 45 s.", "r²SCAN+rVV10 single point (15 atoms, 16 k-points, cell with vacuum): 15 s on 4 vCPUs (Intel Xeon).", "r²SCAN+rVV10 relaxation in a fixed cell, 6 runs (15 atoms, 25 k-points, cell with vacuum): from 7 s to 15 s (both of those: 5 steps) on 16 vCPUs, summing to 58 s.", "r²SCAN+rVV10 single point with band energies, 4 runs (15 atoms, cell with vacuum): from 8 s (20 k-points, bands at 42 k-points) to 14 s (20 k-points, bands at 87 k-points) on 16 vCPUs (AMD EPYC), summing to 44 s.", "HSE06 single point with band energies (15 atoms, 16 k-points, bands at 1 k-point, cell with vacuum): 9 s on 32 vCPUs (AMD EPYC).", "HSE06 single point with band energies (15 atoms, 30 k-points, bands at 3 k-points): 18 s on 16 vCPUs (Intel Xeon).", "r²SCAN+rVV10+SOC single point with band energies, 2 runs (15 atoms, 16 k-points, cell with vacuum): 10 s (with a search for the band edges over many further k-points) and 34 s (bands at 13 k-points) on 16 vCPUs.", "Together these used 62 vCPU-minutes."]}}